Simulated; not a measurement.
{"series": "Crystals of M(C8H11)2Cl2 (C8H11 is Cc1c[c-](C)cc1C)", "what_changes": "the metal M, or the crystal's form", "about": "These values are gathered from the members' own records, and the series may have further members that aren't given here. A pair of members is compared in the methods that have both. The methods disagree on it if two put it in opposite orders, each by more than any stated margin, and it's otherwise too close to tell if one is within that margin. Signs are counted likewise. A percentage is null where the mean size is within the margin. Agreement between methods doesn't show that they're right.", "quantities": [{"quantity": "the static energy of sublimation, in kJ/mol", "methods_and_checks": ["Plane-wave PAW DFT in VASP 6.6.1, at 520 eV, without spin–orbit coupling. rev-vdW-DF2 relaxed the crystal, with its cell and in its starting symmetry unless a mode at Γ proved clearly unstable, and the free molecule. r²SCAN-D4, r²SCAN+rVV10 and, in all but the dearest crystals, PBE0-D4 are single points on those structures. The compound is taken to stay this crystal and to evaporate whole: melting, other crystal forms, the loss of a ligand and decomposition weren't calculated, so a value doesn't show that it can be sublimed. In a check against measurements, rev-vdW-DF2 met our marks for enthalpies and temperatures, but missed our mark for changes between like compounds. They're mostly halides, carbonyls, cyclopentadienyls and β-diketonates, with no amide or alkoxide. Some vibrations, single points and gases' shapes were redone after its first scores. On 69 measured crystals the enthalpy's mean error was 13% in rev-vdW-DF2, 13% in r²SCAN-D4, 19% in r²SCAN+rVV10 and 11% in PBE0-D4, with biases of +8%, +3%, +17% and +3%. Part of that is the measurements', as two of one compound differ by 13% on average, in the 39 that have several. In rev-vdW-DF2 the change between 92 like pairs was off by 14 kJ/mol (81% of its mean size), with the right sign in 40 of the 53 changes of 10 kJ/mol or more. On 29, the kelvins at which a measured pressure is reached were off by 8%, 12%, 8% and 12%, in that order of methods, and the pressures by a mean 1.0, 1.6, 1.0 and 1.7 powers of ten. For the 16 metal-organics, hypothetical packings included, log10 of the calculated pressure over the measured one averaged +1.2, +1.9, +0.1 and +2.4, and 9 M(acac)3's entropies of sublimation were 12 to 20% too high, which r²SCAN+rVV10's high enthalpies offset. Hypothetical packings were off by 24% in 25 enthalpies and 15% in 6 temperatures, in rev-vdW-DF2. The worst temperature, ZrBr4's, was off by -44%."], "members": [{"member": "Ti(C8H11)2Cl2 in C2/c, COD 2200356", "rev-vdW-DF2": 139.5, "r²SCAN-D4": 121.8, "r²SCAN+rVV10": 144.3, "PBE0-D4": 117.1}, {"member": "Zr(C8H11)2Cl2 in C2/c, COD 2102347", "rev-vdW-DF2": 138.2, "r²SCAN-D4": 119.0, "r²SCAN+rVV10": 142.2, "PBE0-D4": 115.9}, {"member": "Hf(C8H11)2Cl2 in C2/c, hypothetical, packed as its analogue in COD 2102347", "rev-vdW-DF2": 136.7, "r²SCAN-D4": 117.0, "r²SCAN+rVV10": 140.5, "PBE0-D4": 114.3}], "agreement": {"margin": 2.0, "all methods": {"on_each_member's_sign": {"agree": 3, "disagree": 0}, "on_each_pair's_order": {"agree": 1, "disagree": 0, "too_close_to_tell": 2}}, "r²SCAN-D4 against rev-vdW-DF2": {"on_each_member's_sign": {"agree": 3, "disagree": 0}, "on_each_pair's_order": {"agree": 1, "disagree": 0, "too_close_to_tell": 2}, "mean_difference": -18.9, "mean_absolute_difference_as_percent_of_the_mean_size": 13.7, "mean_absolute_difference_in_changes_between_members_as_percent_of_their_mean_size": null}, "r²SCAN+rVV10 against rev-vdW-DF2": {"on_each_member's_sign": {"agree": 3, "disagree": 0}, "on_each_pair's_order": {"agree": 1, "disagree": 0, "too_close_to_tell": 2}, "mean_difference": 4.2, "mean_absolute_difference_as_percent_of_the_mean_size": 3.0, "mean_absolute_difference_in_changes_between_members_as_percent_of_their_mean_size": null}, "PBE0-D4 against rev-vdW-DF2": {"on_each_member's_sign": {"agree": 3, "disagree": 0}, "on_each_pair's_order": {"agree": 1, "disagree": 0, "too_close_to_tell": 2}, "mean_difference": -22.4, "mean_absolute_difference_as_percent_of_the_mean_size": 16.2, "mean_absolute_difference_in_changes_between_members_as_percent_of_their_mean_size": null}}}]}